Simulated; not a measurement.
{"formula": "LiCeSn2", "space_group": "Cmcm", "property": "magnetic moments under pressure", "method": {"name": "r²SCAN, from cells of slightly less and more volume with the shape and atoms relaxed, at 0 K", "program": "dft", "known_error": "In our tests of r²SCAN on three strongly magnetic metals, the net moment's fall with pressure was within 12% of the measured one in two of them, but three times too small in YFe₂, and in 29 crystals whose d ln m/d ln V was 1 or more, another meta-GGA found no magnetic order in half, and typically differed by a factor of two in the rest."}, "notes": ["The values leave out spin–orbit coupling.", "The remaining notes are on the crystal's structure and ground state.", "A real form can lie above another if it is made at high pressure or temperature. DFT can also misrank two forms, as r²SCAN puts rutile above anatase, and hcp Co above bcc.", "r²SCAN leaves the 4f electron of trivalent Ce at the Fermi level, which can make an insulator a metal. A partly filled 4f shell has several states in r²SCAN, and a calculation can end in one that is up to 0.1 eV per atom above the lowest.", "r²SCAN can give a metal moments that are too large, or that the real one lacks, and can choose the wrong order."], "caution": "Some of these results are doubtful; see the notes after them.", "structure": {"cell": {"a": 4.559, "b": 19.09, "c": 4.555}, "sites": [["Li", "4c", 0, 0.176, 0.25], ["Ce", "4c", 0, 0.3927, 0.25], ["Sn", "4c", 0, 0.0433, 0.25], ["Sn", "4c", 0, 0.7502, 0.25]], "relaxed_in": "r²SCAN", "starting_structure": "a calculated one from the Materials Project"}, "values": {"log_moment_slope_with_log_volume": 0.39, "hydrostatic_bulk_modulus_GPa": 51.2}, "ground_state": {"method": "r²SCAN", "program": "dft", "energy_above_hull_meV_per_atom": 6, "magnetic_order": "antiferromagnetic", "kind_of_order_is_decided_in_this_method": false}, "notes_on_the_results": {"notes": ["With 2% less and more volume (steps of 0.02 in ln V), and the shape and atoms relaxed, in the same magnetic order, the pressure changes by +1.07 and −0.98 GPa, which is a bulk modulus of 51.2 GPa. Each 1% of volume changes a by 0.45%, b by 0.29% and c by 0.27%.", "The integral of the spin density's size, which is 0.31 μB per atom, changes by −0.76% when squeezed and by +0.80% when stretched, so d ln m/d ln V is 0.39.", "Its elastic constants didn't settle whether the structure is mechanically stable, and these results are for it with its symmetry kept.", "The remaining notes are on the crystal's structure and ground state.", "The crystal lies 6 meV per atom above another structure of this formula, one built by analogy with a form of LiCeGe₂, in space group Pnma.", "The magnetic order is undecided, since the lowest states are too close to rank with confidence."]}, "run_times": {"this_property": ["r²SCAN relaxation in a fixed cell, 6 runs (16 atoms, 224 k-points, spin-polarised): from 78 s (1 step) to 3.0 min (4 steps) on 16 vCPUs (AMD EPYC), summing to 13 min."]}}